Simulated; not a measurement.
{"reaction": "WO2Cl2 → WOCl2 + O", "what": "Loss of O from dichlorodioxotungsten as an atom, in the gas", "about": "Each species is calculated as one uncharged molecule in vacuum, in its lowest form found, whatever its form in a real solid, liquid or vapour. Molecules are chosen to fill series, and some have never been made.", "series": ["Loss of O from MO2Cl2 as an atom, in the gas", "Loss of O from WO2Z2 as an atom, in the gas"], "method": {"program": "The DFT code, in Gaussian basis sets, with all electrons and scalar relativity (X2C).", "structures": "Shapes, conformers and spins were searched with the learned potential OrbMol-v2. The lowest few of each spin were then relaxed in PBE0-D3(BJ), which also gave the harmonic vibrations. That used x2c-TZVPPall on C and H, and the energies' basis on other atoms.", "energies": "Single points on those structures, each with a search for lower electronic states, in x2c-TZVPPall (quadruple zeta from K on) with added diffuse functions, and with no counterpoise correction. Open shells are unrestricted, and so is a singlet where that lowers it. Each species has the spin that is lowest in ωB97M-V, which is the main method. ωB97M(2) is a double hybrid. Its second-order term can fail badly for a partly filled d shell, above all in the first row.", "CCSD(T)": "On restricted Hartree–Fock orbitals, in x2c-TZVPPall, plus MP2's change on going to x2c-QZVPPall with added diffuse functions. Hf to Hg instead have cc-pwCVTZ-PP and cc-pwCVQZ-PP, with core potentials. The valence is correlated, with any shells just under it, and the rest is frozen. It isn't extrapolated to a complete basis.", "thermal_terms": "An ideal gas at 1 bar, of rigid rotors with PBE0-D3(BJ)'s unscaled harmonic vibrations. The entropy of modes under about 100 cm⁻¹ is damped by Grimme's formula. Only one conformer counts, so entropies and free energies of floppy molecules are rough. All the methods share these terms, and the spin–orbit shift.", "charges_and_bond_orders": "Intrinsic charges and spin populations come from the DFT code's own form of intrinsic atomic orbitals, and bond orders are Wiberg–Mayer indices in similar orbitals.", "spin_orbit_coupling": "Its shift is that of self-consistent two-component PBE0, in a triple-zeta basis with spin–orbit core potentials on heavy atoms. A light degenerate radical has its first-order lowering instead, and a free F, Cl or Br atom has its hydride's shift plus that lowering (an atom's from the DFT code's built-in PBE atom)."}, "check_against_measurements": "This reaction counts as unchecked, as the check had too few cases like it. On 30 measured transition metals' bond enthalpies (nearly all to F, Cl or methyl, and none of them to Zr or Hf), ωB97M-V is off by a mean of 18 kJ/mol (4.8%), and passes the marks that were set beforehand.", "check_of_the_search": "Of 139 random reactions that were searched again, with 2.5 times the effort and other random starts, 0 of 263 species and 2 of 32 saddles came out over 4 kJ/mol lower. The largest fall in a barrier was 41 kJ/mol (13%). The reaction enthalpies moved by a mean of 0.1 kJ/mol (0.04%). That leaves out 1 whose repeat hadn't ended.", "doubts": ["Some of these results are doubtful; see the notes after them."], "products_less_reactants": {"enthalpy_at_298_K_kJ_per_mol": {"ωB97M-V": 654.8, "PBE0-D3(BJ)": 659.9, "r²SCAN-D4": 701.5, "ωB97M(2)": 692.3, "CCSD(T)": 681.8}, "agreement": "The 5 values agree on its sign. They span 47 kJ/mol, or 7% of ωB97M-V's.", "its_parts_kJ_per_mol": {"ωB97M-V electronic energy": 666.8, "spin–orbit shift": -6.3, "PBE0-D3(BJ) zero-point energy": -10.7, "heating to 298 K": 5.0}, "PBE0-D3(BJ)_entropy_at_298_K_J_per_mol_K": 160, "ωB97M-V_Gibbs_energy_at_1_bar_kJ_per_mol": {"298 K": 607, "500 K": 575, "700 K": 543}, "D3(BJ)_dispersion's_part_of_PBE0's_value_kJ_per_mol": 4.2}, "the_broken_bond_in_PBE0-D3(BJ)": {"ligand": "O", "distances_Å": {"W–O": 1.687}, "bond_order": 1.84, "relaxed_force_constant_N_per_m": 936, "ligand's_intrinsic_charge_e": -0.53, "ligand's_Bader_charge_e": -0.85, "electronic_energy_to_part_the_unrelaxed_fragments_kJ_per_mol": 721, "their_relaxation_afterwards_kJ_per_mol": {"the rest": -49, "the ligand": 0}}, "ceilings_on_the_rate": {"method": "A rough ceiling, as no path was searched: the equilibrium constant, times the rate at which the two products would rejoin if every collision of hard spheres 5 Å across did so, and at most kT/h. A barrier to rejoining, a change of spin or the need to line up makes the real rate lower, perhaps by powers of ten. It's the forward rate alone, in the high-pressure limit, so a small molecule at a reactor's pressure can be far slower, and a surface far faster. The rates aren't checked against measurements, and an error of 10 kJ/mol changes one 8-fold at 300 °C. The methods share their entropies, whose error can be tenfold too, and isn't in the spread.", "200 °C": {"log10_of_the_rate_per_s": {"ωB97M-V": -54.0, "PBE0-D3(BJ)": -54.5, "r²SCAN-D4": -59.1, "ωB97M(2)": -58.1, "CCSD(T)": -57.0}, "spread_across_methods_in_powers_of_ten": 5.2, "in_ωB97M-V": {"set_by": "the products' parting", "ΔH_kJ_per_mol": 656, "log10_of_the_prefactor_of_exp(−ΔH/RT)_per_s": 18.4}}, "300 °C": {"log10_of_the_rate_per_s": {"ωB97M-V": -41.4, "PBE0-D3(BJ)": -41.9, "r²SCAN-D4": -45.7, "ωB97M(2)": -44.8, "CCSD(T)": -43.9}, "spread_across_methods_in_powers_of_ten": 4.3, "in_ωB97M-V": {"set_by": "the products' parting", "ΔH_kJ_per_mol": 656, "log10_of_the_prefactor_of_exp(−ΔH/RT)_per_s": 18.4}}, "400 °C": {"log10_of_the_rate_per_s": {"ωB97M-V": -32.6, "PBE0-D3(BJ)": -33.0, "r²SCAN-D4": -36.2, "ωB97M(2)": -35.5, "CCSD(T)": -34.7}, "spread_across_methods_in_powers_of_ten": 3.6, "in_ωB97M-V": {"set_by": "the products' parting", "ΔH_kJ_per_mol": 656, "log10_of_the_prefactor_of_exp(−ΔH/RT)_per_s": 18.3}}}, "species": [{"species": "WO2Cl2", "name": "dichlorodioxotungsten", "formula": "Cl2O2W", "spin": "singlet", "starts_relaxed": {"by the learned potential": 16, "by DFT, until clearly higher": 3}, "in_PBE0-D3(BJ)": {"bonds_to_the_centre": [{"ligand": "O", "count": 2, "distances_Å": {"W–O": 1.687}, "bond_order": 1.84, "relaxed_force_constant_N_per_m": 936, "ligand's_intrinsic_charge_e": -0.53}, {"ligand": "Cl", "count": 2, "distances_Å": {"W–Cl": 2.245}, "bond_order": 0.9, "relaxed_force_constant_N_per_m": 306, "ligand's_intrinsic_charge_e": -0.31}], "angles_degrees": {"Cl–W–Cl": [113], "Cl–W–O": [109], "O–W–O": [107]}, "centre's_charge_e": {"intrinsic": 1.67, "Bader": 2.7}, "dipole_moment_D": 1.99, "highest_filled_level_eV": -9.7, "orbital_gap_eV": 6.4, "zero_point_energy_kJ_per_mol": 24.3, "entropy_at_298_K_J_per_mol_K": 344, "strongest_harmonic_infrared_bands_[cm⁻¹,km/mol]": [[168, 3], [236, 7], [433, 118], [1026, 164], [1073, 91]], "atoms_Å": "W 0.000 0.000 0.000; O -0.208 1.270 -1.090; O -0.888 0.390 1.380; Cl 2.172 -0.157 0.544; Cl -0.824 -1.885 -0.900"}}, {"species": "WOCl2", "name": "dichlorooxotungsten", "formula": "Cl2OW", "spin": "triplet", "⟨S²⟩_in_ωB97M-V": 2.012, "spins_tried": ["singlet", "triplet"], "electronic_energies_of_other_low_spins_over_this_one_kJ_per_mol": {"broken-symmetry singlet (a mixture of spins, with ⟨S²⟩ = 0.55 in ωB97M-V)": {"ωB97M-V": 3.5, "PBE0-D3(BJ)": 13.2, "r²SCAN-D4": 1.9, "ωB97M(2)": 2.5}}, "starts_relaxed": {"by the learned potential": 34, "by DFT, until clearly higher": 10}, "in_PBE0-D3(BJ)": {"bonds_to_the_centre": [{"ligand": "O", "count": 1, "distances_Å": {"W–O": 1.67}, "bond_order": 2.04, "relaxed_force_constant_N_per_m": 972, "ligand's_intrinsic_charge_e": -0.49}, {"ligand": "Cl", "count": 2, "distances_Å": {"W–Cl": 2.263}, "bond_order": 0.88, "relaxed_force_constant_N_per_m": 277, "ligand's_intrinsic_charge_e": -0.38}], "angles_degrees": {"Cl–W–Cl": [122], "Cl–W–O": [119]}, "centre's_charge_e": {"intrinsic": 1.24, "Bader": 1.99}, "centre's_intrinsic_spin_population": 2.03, "dipole_moment_D": 0.73, "highest_filled_level_eV": -6.88, "orbital_gap_eV": 3.46, "zero_point_energy_kJ_per_mol": 13.6, "entropy_at_298_K_J_per_mol_K": 343, "strongest_harmonic_infrared_bands_[cm⁻¹,km/mol]": [[105, 8], [189, 4], [396, 17], [413, 103], [1071, 146]], "atoms_Å": "W 0.000 0.000 0.000; O 0.379 -1.624 0.090; Cl -2.059 0.600 -0.721; Cl 1.565 1.519 0.603"}}, {"species": "O", "name": "oxygen atom", "formula": "O", "smiles": "[O]", "spin": "triplet", "⟨S²⟩_in_ωB97M-V": 2.004}], "notes_on_the_results": {"doubts": ["ωB97M-V's reaction energy is 27 kJ/mol below CCSD(T)'s 694 (both electronic), so the main value is unsure.", "In ωB97M-V the broken-symmetry singlet (a mixture of spins, with ⟨S²⟩ = 0.55 in ωB97M-V) of WOCl2 is only 4 kJ/mol higher, which is too little to be sure of its spin."]}, "run_times": ["search over shapes, conformers and spins, with the learned potential OrbMol-v2, 2 runs (4 to 5 atoms): 12 to 24 s each on 4 vCPUs (AMD EPYC).", "PBE0-D3(BJ) relaxations and vibrations, in the DFT code, 3 runs (1 to 5 atoms): 5 to 1,558 s each on 4 vCPUs (AMD EPYC, Intel Xeon).", "single points in four functionals, with PBE0's charges and bond orders, in the DFT code, 4 runs (1 to 5 atoms): 4 to 129 s each on 4 vCPUs (AMD EPYC).", "PBE0 single points without and with spin–orbit coupling, in the DFT code, 3 runs (1 to 5 atoms): 5 to 36 s each on 4 vCPUs (AMD EPYC).", "CCSD(T) in a triple-zeta basis, and MP2 in a quadruple-zeta one, in the DFT code (5 atoms): 21 s on 16 vCPUs (AMD EPYC).", "CCSD(T) in a triple-zeta basis, and MP2 in a quadruple-zeta one, in the DFT code (4 atoms): 101 s on 8 vCPUs (AMD EPYC).", "CCSD(T) in a triple-zeta basis, and MP2 in a quadruple-zeta one, in the DFT code (1 atoms): 4 s on 4 vCPUs (AMD EPYC).", "PBE0-D3(BJ) single points of the two unrelaxed fragments, in the DFT code (4 atoms): 11 s on 4 vCPUs (AMD EPYC)."]}